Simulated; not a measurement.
{"series": "Ions by the loss of all but C2F5 from the pentafluoroethyl compounds C2F5X, in the gas", "what_changes": "the group X", "about": "These values are gathered from the members' own records, and the series may have further members that aren't given here. A pair of members is compared in the methods that have both. The methods disagree on it if two put it in opposite orders, each by more than any stated margin, and it's otherwise too close to tell if one is within that margin. Signs are counted likewise. A percentage is null where the mean size is within the margin. Agreement between methods doesn't show that they're right.", "quantities": [{"quantity": "the threshold at 0 K of dissociative attachment, with the electron on what is lost, in eV", "methods_and_checks": ["A threshold is the least energy that an electron has to bring for the parts at rest, with no barrier or resonance calculated, and a negative one means that the step gives out energy. Single points in PySCF, in a triple-zeta basis with diffuse functions (quadruple zeta for CCSD(T)), on ωB97X-D3(BJ) structures, with a shared spin–orbit shift and, unless the value is vertical, zero-point energy. A member may never have been made. Each ion has the lowest form that any start reached. Other isomers weren't searched for, and may lie lower. Thresholds of attachment aren't checked against measurements."], "members": [{"member": "e⁻ + C2HF5 → C2F5 + H⁻", "ωB97M-V": 3.61, "PBE0-D3(BJ)": 3.59, "r²SCAN-D4": 3.44, "B2GP-PLYP-D3(BJ)": 3.78, "CCSD(T)": 3.69}, {"member": "e⁻ + C2F6 → C2F5 + F⁻", "ωB97M-V": 2.04, "PBE0-D3(BJ)": 1.96, "r²SCAN-D4": 1.92, "B2GP-PLYP-D3(BJ)": 1.88, "CCSD(T)": 2.03}, {"member": "e⁻ + C2F5Cl → C2F5 + Cl⁻", "ωB97M-V": 0.08, "PBE0-D3(BJ)": -0.01, "r²SCAN-D4": -0.08, "B2GP-PLYP-D3(BJ)": -0.02, "CCSD(T)": 0.1}, {"member": "e⁻ + C2F5Br → C2F5 + Br⁻", "ωB97M-V": -0.34, "PBE0-D3(BJ)": -0.44, "r²SCAN-D4": -0.49, "B2GP-PLYP-D3(BJ)": -0.43, "CCSD(T)": -0.35}, {"member": "e⁻ + C2F5I → C2F5 + I⁻", "ωB97M-V": -0.74, "PBE0-D3(BJ)": -0.83, "r²SCAN-D4": -0.89, "B2GP-PLYP-D3(BJ)": -0.78, "CCSD(T)": -0.73}, {"member": "e⁻ + C2F5CN → C2F5 + CN⁻", "ωB97M-V": 0.8, "PBE0-D3(BJ)": 0.85, "r²SCAN-D4": 0.74, "B2GP-PLYP-D3(BJ)": 0.83, "CCSD(T)": 0.87}], "agreement": {"margin": 0.05, "all methods": {"on_each_member's_sign": {"agree": 5, "disagree": 1}, "on_each_pair's_order": {"agree": 15, "disagree": 0}}, "PBE0-D3(BJ) against ωB97M-V": {"on_each_member's_sign": {"agree": 5, "disagree": 0, "too_close_to_tell": 1}, "on_each_pair's_order": {"agree": 15, "disagree": 0}, "mean_difference": -0.055, "mean_absolute_difference_as_percent_of_the_mean_size": 5.7, "mean_absolute_difference_in_changes_between_members_as_percent_of_their_mean_size": 3.3}, "r²SCAN-D4 against ωB97M-V": {"on_each_member's_sign": {"agree": 5, "disagree": 1}, "on_each_pair's_order": {"agree": 15, "disagree": 0}, "mean_difference": -0.135, "mean_absolute_difference_as_percent_of_the_mean_size": 10.6, "mean_absolute_difference_in_changes_between_members_as_percent_of_their_mean_size": 2.3}, "B2GP-PLYP-D3(BJ) against ωB97M-V": {"on_each_member's_sign": {"agree": 5, "disagree": 0, "too_close_to_tell": 1}, "on_each_pair's_order": {"agree": 15, "disagree": 0}, "mean_difference": -0.0317, "mean_absolute_difference_as_percent_of_the_mean_size": 7.8, "mean_absolute_difference_in_changes_between_members_as_percent_of_their_mean_size": 7.1}, "CCSD(T) against ωB97M-V": {"on_each_member's_sign": {"agree": 6, "disagree": 0}, "on_each_pair's_order": {"agree": 15, "disagree": 0}, "mean_difference": 0.0267, "mean_absolute_difference_as_percent_of_the_mean_size": 2.6, "mean_absolute_difference_in_changes_between_members_as_percent_of_their_mean_size": 2.4}}}, {"quantity": "the threshold at 0 K of dissociative ionisation, in eV", "methods_and_checks": ["A threshold is the least energy that an electron has to bring for the parts at rest, with no barrier or resonance calculated, and a negative one means that the step gives out energy. Single points in PySCF, in a triple-zeta basis with diffuse functions (quadruple zeta for CCSD(T)), on ωB97X-D3(BJ) structures, with a shared spin–orbit shift and, unless the value is vertical, zero-point energy. A member may never have been made. Each ion has the lowest form that any start reached. Other isomers weren't searched for, and may lie lower. The check that follows covers only the members that are marked as within it. On 16 measured thresholds of dissociative ionisation (of halomethanes, three hydrides and three carbonyls), ωB97M-V is off by a mean of 0.25 eV (2.1%), which passes the limit of 3% that was set beforehand, as do its trends."], "members": [{"member": "e⁻ + C2HF5 → C2F5⁺ + H + 2 e⁻", "note": "It's within the check.", "ωB97M-V": 13.51, "PBE0-D3(BJ)": 13.47, "r²SCAN-D4": 13.43, "B2GP-PLYP-D3(BJ)": 13.58, "CCSD(T)": 13.67}, {"member": "e⁻ + C2F6 → C2F5⁺ + F + 2 e⁻", "note": "It's within the check.", "ωB97M-V": 14.52, "PBE0-D3(BJ)": 14.48, "r²SCAN-D4": 14.51, "B2GP-PLYP-D3(BJ)": 14.52, "CCSD(T)": 14.63}, {"member": "e⁻ + C2F5Cl → C2F5⁺ + Cl + 2 e⁻", "note": "It's within the check.", "ωB97M-V": 12.8, "PBE0-D3(BJ)": 12.81, "r²SCAN-D4": 12.8, "B2GP-PLYP-D3(BJ)": 12.78, "CCSD(T)": 12.88}, {"member": "e⁻ + C2F5Br → C2F5⁺ + Br + 2 e⁻", "note": "It's within the check.", "ωB97M-V": 12.03, "PBE0-D3(BJ)": 12.12, "r²SCAN-D4": 12.14, "B2GP-PLYP-D3(BJ)": 12.09, "CCSD(T)": 12.17}, {"member": "e⁻ + C2F5I → C2F5⁺ + I + 2 e⁻", "note": "It's within the check.", "ωB97M-V": 11.33, "PBE0-D3(BJ)": 11.43, "r²SCAN-D4": 11.42, "B2GP-PLYP-D3(BJ)": 11.42, "CCSD(T)": 11.47}, {"member": "e⁻ + C2F5CN → C2F5⁺ + CN + 2 e⁻", "note": "It's within the check.", "ωB97M-V": 14.12, "PBE0-D3(BJ)": 14.04, "r²SCAN-D4": 13.82, "B2GP-PLYP-D3(BJ)": 14.12, "CCSD(T)": 13.99}], "agreement": {"margin": 0.05, "all methods": {"on_each_member's_sign": {"agree": 6, "disagree": 0}, "on_each_pair's_order": {"agree": 15, "disagree": 0}}, "PBE0-D3(BJ) against ωB97M-V": {"on_each_member's_sign": {"agree": 6, "disagree": 0}, "on_each_pair's_order": {"agree": 15, "disagree": 0}, "mean_difference": 0.00667, "mean_absolute_difference_as_percent_of_the_mean_size": 0.5, "mean_absolute_difference_in_changes_between_members_as_percent_of_their_mean_size": 5.8}, "r²SCAN-D4 against ωB97M-V": {"on_each_member's_sign": {"agree": 6, "disagree": 0}, "on_each_pair's_order": {"agree": 15, "disagree": 0}, "mean_difference": -0.0317, "mean_absolute_difference_as_percent_of_the_mean_size": 0.8, "mean_absolute_difference_in_changes_between_members_as_percent_of_their_mean_size": 11.2}, "B2GP-PLYP-D3(BJ) against ωB97M-V": {"on_each_member's_sign": {"agree": 6, "disagree": 0}, "on_each_pair's_order": {"agree": 15, "disagree": 0}, "mean_difference": 0.0333, "mean_absolute_difference_as_percent_of_the_mean_size": 0.3, "mean_absolute_difference_in_changes_between_members_as_percent_of_their_mean_size": 3.6}, "CCSD(T) against ωB97M-V": {"on_each_member's_sign": {"agree": 6, "disagree": 0}, "on_each_pair's_order": {"agree": 15, "disagree": 0}, "mean_difference": 0.0833, "mean_absolute_difference_as_percent_of_the_mean_size": 1.0, "mean_absolute_difference_in_changes_between_members_as_percent_of_their_mean_size": 7.2}}}, {"quantity": "the threshold at 0 K of dissociative attachment, with the electron on what remains, in eV", "methods_and_checks": ["A threshold is the least energy that an electron has to bring for the parts at rest, with no barrier or resonance calculated, and a negative one means that the step gives out energy. Single points in PySCF, in a triple-zeta basis with diffuse functions (quadruple zeta for CCSD(T)), on ωB97X-D3(BJ) structures, with a shared spin–orbit shift and, unless the value is vertical, zero-point energy. A member may never have been made. Each ion has the lowest form that any start reached. Other isomers weren't searched for, and may lie lower. Thresholds of attachment aren't checked against measurements."], "members": [{"member": "e⁻ + C2HF5 → C2F5⁻ + H", "ωB97M-V": 2.43, "PBE0-D3(BJ)": 2.55, "r²SCAN-D4": 2.49, "B2GP-PLYP-D3(BJ)": 2.49, "CCSD(T)": 2.5}, {"member": "e⁻ + C2F6 → C2F5⁻ + F", "ωB97M-V": 3.44, "PBE0-D3(BJ)": 3.56, "r²SCAN-D4": 3.57, "B2GP-PLYP-D3(BJ)": 3.44, "CCSD(T)": 3.46}, {"member": "e⁻ + C2F5Cl → C2F5⁻ + Cl", "ωB97M-V": 1.72, "PBE0-D3(BJ)": 1.89, "r²SCAN-D4": 1.86, "B2GP-PLYP-D3(BJ)": 1.69, "CCSD(T)": 1.71}, {"member": "e⁻ + C2F5Br → C2F5⁻ + Br", "ωB97M-V": 0.95, "PBE0-D3(BJ)": 1.2, "r²SCAN-D4": 1.2, "B2GP-PLYP-D3(BJ)": 1.01, "CCSD(T)": 1.0}, {"member": "e⁻ + C2F5I → C2F5⁻ + I", "ωB97M-V": 0.25, "PBE0-D3(BJ)": 0.51, "r²SCAN-D4": 0.48, "B2GP-PLYP-D3(BJ)": 0.34, "CCSD(T)": 0.3}, {"member": "e⁻ + C2F5CN → C2F5⁻ + CN", "ωB97M-V": 3.04, "PBE0-D3(BJ)": 3.12, "r²SCAN-D4": 2.89, "B2GP-PLYP-D3(BJ)": 3.03, "CCSD(T)": 2.82}], "agreement": {"margin": 0.05, "all methods": {"on_each_member's_sign": {"agree": 6, "disagree": 0}, "on_each_pair's_order": {"agree": 15, "disagree": 0}}, "PBE0-D3(BJ) against ωB97M-V": {"on_each_member's_sign": {"agree": 6, "disagree": 0}, "on_each_pair's_order": {"agree": 15, "disagree": 0}, "mean_difference": 0.167, "mean_absolute_difference_as_percent_of_the_mean_size": 8.5, "mean_absolute_difference_in_changes_between_members_as_percent_of_their_mean_size": 5.8}, "r²SCAN-D4 against ωB97M-V": {"on_each_member's_sign": {"agree": 6, "disagree": 0}, "on_each_pair's_order": {"agree": 15, "disagree": 0}, "mean_difference": 0.11, "mean_absolute_difference_as_percent_of_the_mean_size": 8.1, "mean_absolute_difference_in_changes_between_members_as_percent_of_their_mean_size": 11.0}, "B2GP-PLYP-D3(BJ) against ωB97M-V": {"on_each_member's_sign": {"agree": 6, "disagree": 0}, "on_each_pair's_order": {"agree": 15, "disagree": 0}, "mean_difference": 0.0283, "mean_absolute_difference_as_percent_of_the_mean_size": 2.1, "mean_absolute_difference_in_changes_between_members_as_percent_of_their_mean_size": 3.8}, "CCSD(T) against ωB97M-V": {"on_each_member's_sign": {"agree": 6, "disagree": 0}, "on_each_pair's_order": {"agree": 15, "disagree": 0}, "mean_difference": -0.00667, "mean_absolute_difference_as_percent_of_the_mean_size": 3.6, "mean_absolute_difference_in_changes_between_members_as_percent_of_their_mean_size": 7.2}}}]}